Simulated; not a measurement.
{"material": "amorphous Ti₄₅Nb₄₀Sc₁₀Zr₅ oxide", "nominal_atomic_percent": {"Nb": 12.7, "O": 68.25, "Sc": 3.17, "Ti": 14.29, "Zr": 1.59}, "how_its_cells_were_made": "The learned potential PET-MAD-S 1.6 cooled 6 melts of about 100 atoms (starting temperature 3400 to 4000 K) at 74 to 89 K/ps, with its pressure corrected to DFT's, to 45% of their starting temperature, and then to 300 K in a few ps. VASP, in r²SCAN+rVV10 without spin, then relaxed each glass's atoms and volume at 0 K. Springs kept the hot anions from pairing. So fast a quench leaves more disorder than a real glass has, and the composition may really crystallise or unmix.", "cell": "Number 3 of 6. One cell's values scatter about the glass's.", "atoms_in_the_cell": {"Nb": 12, "O": 68, "Sc": 4, "Ti": 14, "Zr": 2}, "structure": {"method": "A learned potential's quench, last relaxed in r²SCAN+rVV10 by our DFT code.", "cubic_cell_side_angstrom": 10.896, "positions_angstrom": {"Nb": [[6.54, 6.57, 8.69], [3.32, 9.28, 4.8], [0.25, 7.08, 9.75], [1.88, 5.39, 1.75], [9.1, 10.8, 2.46], [1.36, 1.33, 1.44], [7.1, 8.05, 3.47], [2.36, 9.97, 9.41], [4.5, 6.39, 6.1], [7.77, 2.17, 5.68], [10.77, 7.92, 3.41], [2.54, 3.08, 3.71]], "O": [[6.1, 2.17, 6.91], [7.91, 1.46, 2.1], [3.08, 7.5, 5.39], [1.87, 10.65, 0.65], [1.9, 5.87, 9.12], [6.29, 0.65, 9.15], [8.99, 7.87, 2.7], [0.9, 1.51, 6.42], [1.59, 8.33, 10.4], [5.28, 7.81, 7.34], [0.69, 6.31, 3.08], [2.11, 9.12, 7.75], [7.3, 6.49, 10.42], [7.49, 10.03, 3.33], [9.06, 0.01, 9.07], [8.12, 7.69, 5.46], [6.39, 7.87, 1.86], [1.18, 1.43, 3.66], [3.05, 2.0, 2.03], [8.99, 9.91, 0.94], [7.34, 6.04, 3.69], [8.69, 4.26, 0.87], [3.91, 1.9, 4.45], [5.64, 2.64, 2.55], [2.92, 7.02, 1.71], [0.1, 7.88, 5.28], [10.34, 10.1, 3.74], [5.54, 10.81, 1.53], [9.3, 1.38, 4.81], [5.14, 3.88, 9.73], [4.91, 5.29, 4.72], [0.62, 5.59, 0.42], [5.89, 4.79, 1.23], [3.51, 9.45, 2.98], [2.97, 4.59, 0.22], [7.55, 4.74, 8.77], [6.71, 9.39, 10.3], [5.68, 8.19, 4.79], [3.56, 4.42, 2.79], [7.17, 10.27, 6.86], [3.58, 1.82, 7.07], [3.86, 9.3, 10.86], [9.23, 5.09, 6.54], [1.24, 2.44, 0.07], [2.15, 3.79, 5.45], [7.59, 8.13, 8.21], [4.86, 6.49, 9.48], [9.76, 7.59, 10.76], [1.12, 3.78, 2.6], [0.36, 3.31, 7.93], [3.85, 5.25, 7.33], [10.69, 7.91, 8.12], [3.91, 10.89, 8.98], [10.25, 1.34, 1.61], [9.78, 2.69, 9.75], [6.56, 5.86, 6.7], [7.25, 2.62, 10.7], [0.99, 8.77, 2.22], [4.49, 10.32, 5.82], [6.47, 1.1, 4.68], [4.51, 1.56, 10.73], [7.47, 3.79, 4.85], [1.08, 0.39, 9.09], [10.22, 5.34, 9.14], [8.8, 2.4, 7.27], [2.78, 3.37, 8.78], [10.4, 10.42, 6.68], [1.67, 10.01, 5.18]], "Sc": [[5.99, 4.54, 3.24], [4.4, 3.24, 0.91], [0.95, 4.04, 9.79], [7.96, 8.17, 0.52]], "Ti": [[2.01, 2.92, 7.04], [5.2, 10.62, 10.64], [7.09, 4.48, 10.81], [2.67, 8.77, 1.37], [0.18, 0.57, 4.97], [6.27, 0.99, 2.75], [6.79, 8.59, 6.45], [7.92, 5.74, 5.51], [7.48, 10.22, 8.76], [0.5, 8.91, 6.76], [8.9, 2.52, 0.51], [9.26, 4.2, 8.17], [3.57, 5.15, 9.31], [4.84, 1.23, 5.8]], "Zr": [[4.81, 2.11, 8.78], [10.42, 1.22, 8.17]]}}, "density": {"method": "The volume that VASP's r²SCAN+rVV10 gave after the learned potential's quench.", "known_error": "It was 4% from the measured density (root mean square) in 45 oxide glasses and dense films.", "g_per_cm3": 4.15}, "thermal_conductivity": {"method": "Calculated by the harmonic theory of Allen and Feldman, in r²SCAN+rVV10 without spin, by our plane-wave PAW DFT code. That relaxed the cell's atoms again at its volume, to 0.003 eV/Å, and found its force constants by perturbation theory, at 500 eV and Γ. They were interpolated to 4×4×4 wavevectors, with the long-ranged forces of the Born charges. A mode's diffusivity sums its couplings to the others by the heat flux, and we gave that sum's delta function a Gaussian's standard deviation of 1.2 meV, which is four spacings of the lower half of the modes. The modes have Bose–Einstein statistics, and the structure is frozen at every temperature. Anharmonicity, the long free paths of sound waves, any electrons' heat and a film's interfaces are left out.", "known_error": "It usually reads low, and it failed its check on films. For about 55 bulk oxide glasses at room temperature, it gave a median 0.8 of the measured value, and 0.65 to 1.1 for eight in ten. About a quarter of those were measured as diffusivities, which we multiplied by our own heat capacities. For 19 oxide and nitride films the median was 0.8 too, but that range was 0.5 to 1.6, and it predicted the changes between one laboratory's films no better than assuming none. In–Zn and In–Ga–Zn oxides read 0.45 to 0.75, and no oxide of Hf or Zr could be checked. Other temperatures are nearly unchecked, and the cold values can be much lower still, as Si₃N₄'s was at 100 K.", "at_300_k_w_per_m_k": 0.946, "along_x_y_and_z_at_300_k_w_per_m_k": [0.904, 0.867, 1.07], "by_temperature_w_per_m_k": {"100 K": 0.45, "150 K": 0.639, "200 K": 0.775, "250 K": 0.874, "300 K": 0.946, "400 K": 1.04, "500 K": 1.09, "600 K": 1.13}}, "dielectric_response": {"method": "Perturbation theory in r²SCAN+rVV10 by our DFT code, on a shifted 2×2×2 mesh, with the ions' part from the harmonic modes at Γ. One soft mode can dominate that part in a cell.", "known_error": "These weren't themselves checked against measurements. In 356 oxide cells both constants were a median 2% above those of a method in VASP, whose static constant erred by about 25% against measured oxides. That one was 1.6 to 1.8 times too high for five of nine films with much La or Zr, and only 0.4 to 0.6 of the four highest measured constants, those of Nb₂O₅, SrTa₂O₆, LaLuO₃ and a bismuth borate.", "electronic_dielectric_constant": 4.79, "static_dielectric_constant": 24.7, "mean_born_charges_e": {"Nb": 6.04, "O": -2.53, "Sc": 4.33, "Ti": 5.06, "Zr": 5.65}}, "run_times": ["r²SCAN+rVV10 relaxation, perturbation theory with a field and Allen–Feldman sums in our DFT code (100 atoms): 619 s on 16 vCPUs (AMD EPYC)."]}